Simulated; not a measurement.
{"formula": "Ti3NiIr2GaAl2", "space_group": "Amm2", "property": "relaxed structure and formation energy", "method": {"name": "r²SCAN", "program": "dft", "known_error": "On alloys and other crystals with few anions or none in our tests, it missed measured formation enthalpies by 0.05 eV per atom and volumes by 1.5% on average. Its competing phases and elements may have used one too. Put on one zero, their energies agreed within 0.13 meV per atom in nine of ten, but about one magnetic run in fifty ended in another state."}, "notes": ["A learned potential took the relaxation's first steps, and DFT finished it. No distortion of lower symmetry was looked for, except any that an order of spins or orbitals brings, so the crystal may be unstable against one.", "The values with spin–orbit coupling rest on a further run, with no atom moved. All the others leave it out.", "The hull is built from a list of measured and predicted phases of these elements, in the same method. Most of those were relaxed by a learned potential and then loosely by DFT, which in a few left the potential's cell as it was.", "In our tests the cohesive energies of 22 transition metals missed by 0.4 eV per atom on average, and a compound carries its elements' errors in proportion.", "The states at the Fermi level are averaged over about 0.1 eV.", "A label such as Ti1 counts that element's sites, in the structure's order.", "Our list of phases has no other structure of this formula, so none was compared."], "structure": {"cell": {"a": 3.013, "b": 12.26, "c": 7.134}, "sites": [["Ti", "2a", 0, 0, 0], ["Ti", "4d", 0, 0.1929, 0.4121], ["Ni", "2a", 0, 0, 0.6044], ["Ir", "4e", 0.5, 0.1691, 0.1038], ["Ga", "2b", 0.5, 0, 0.3383], ["Al", "4e", 0.5, 0.1313, 0.7408]], "relaxed_in": "r²SCAN", "before_relaxation": {"source": "a calculated one from the Open Quantum Materials Database", "space_group": "Amm2", "cell": {"a": 3.01, "b": 12.358, "c": 7.172}, "sites": [["Ti", "2a", 0, 0, 0], ["Ti", "4d", 0, 0.1923, 0.4136], ["Ni", "2a", 0, 0, 0.6081], ["Ir", "4e", 0.5, 0.169, 0.1051], ["Ga", "2b", 0.5, 0, 0.338], ["Al", "4e", 0.5, 0.1328, 0.7431]]}}, "values": {"formation_energy_eV_per_atom": -0.84, "energy_above_hull_meV_per_atom": 12, "cohesive_energy_eV_per_atom": 5.62, "band_gap_eV": 0.0, "states_at_fermi_level_per_eV_per_atom": 0.17, "unenhanced_sommerfeld_coefficient_mJ_per_K2_per_mol_of_atoms": 0.4, "density_g_per_cm3": 8.95, "volume_Å3_per_atom": 14.64, "magnetic_order": "none", "formation_energy_with_spin_orbit_eV_per_atom": -0.838, "band_gap_with_spin_orbit_eV": 0.0, "states_at_fermi_level_with_spin_orbit_per_eV_per_atom": 0.19, "dimensions_of_bonding": 3, "is_polar": true, "nearest_neighbours_Å": {"Ni–Al": 2.41, "Ni–Ga": 2.42, "Ir–Al": 2.63, "Ti–Ir": 2.65}, "neighbours": {"Ti1": "4 Ir at 2.67 Å, 1 Ni at 2.82 Å, 2 Ga at 2.85 Å, 4 Al at 2.88 Å and 2 Ti at 3.01 Å", "Ti2": "4 Ir (2 at 2.65 and 2 at 2.68 Å), 1 Ni at 2.73 Å, 2 Ga at 2.85 Å, 4 Al (2 at 2.89 and 2 at 2.90 Å) and 2 Ti at 3.01 Å", "Ni": "4 Al at 2.41 Å, 2 Ga at 2.42 Å and 3 Ti (2 at 2.73 and 1 at 2.82 Å)", "Ir": "2 Al at 2.63 Å, 6 Ti (2 at 2.65, 2 at 2.67 and 2 at 2.68 Å), 1 Ga at 2.66 Å and 2 Ir at 3.01 Å", "Ga": "2 Ni at 2.42 Å, 2 Ir at 2.66 Å, 6 Ti at 2.85 Å and 2 Ga at 3.01 Å", "Al": "2 Ni at 2.41 Å, 2 Ir at 2.63 Å, 6 Ti (2 at 2.88, 2 at 2.89 and 2 at 2.90 Å) and 2 Al at 3.01 Å"}, "shortest_distances_of_other_pairs_Å": {"Ni–Ni": 3.01, "Ga–Al": 3.29}, "lowest_mixture_of_other_formulas": [{"formula": "Ti13Ir8Al9", "space_group": "R3m", "share_of_atoms": 0.476, "formation_energy_eV_per_atom": -0.921, "structure_is_by_analogy": true}, {"formula": "Ti3NiIr2Ga3", "space_group": "P-62m", "share_of_atoms": 0.333, "formation_energy_eV_per_atom": -0.806, "structure_is_from": "OQMD"}, {"formula": "NiAl", "space_group": "Pm-3m", "share_of_atoms": 0.127, "formation_energy_eV_per_atom": -0.676, "structure_is_from": "the Materials Project"}, {"formula": "Ir2TiAl", "space_group": "I4/mmm", "share_of_atoms": 0.042, "formation_energy_eV_per_atom": -1.078, "structure_is_from": "OQMD"}, {"formula": "Ni2TiAl", "space_group": "Fm-3m", "share_of_atoms": 0.021, "formation_energy_eV_per_atom": -0.636, "structure_is_from": "the Materials Project"}], "energy_above_that_mixture_meV_per_atom": 12}, "notes_on_the_results": {"notes": ["The formation energy is relative to ω-Ti (lower in r²SCAN than its usual form), ferromagnetic fcc Ni, fcc Ir, α-Ga and fcc Al.", "No lower state came from starting with parallel spins."]}, "run_times": {"relaxation_and_ground_state": ["The learned potential PET-OMat, first guess at the structure, which DFT may not use (9 atoms): 10 s on 4 vCPUs (AMD EPYC).", "r²SCAN single point, 5 runs (9 atoms): from 13 s (240 k-points, light settings) to 38 s (240 k-points, spin-polarised, light settings) on 4 vCPUs (AMD EPYC), summing to 2.3 min.", "r²SCAN relaxation (9 atoms, 288 k-points, 5 steps): 15 s on 16 vCPUs (AMD EPYC).", "r²SCAN single point with band energies (9 atoms, 336 k-points, bands at 258 k-points): 14 s on 16 vCPUs (AMD EPYC).", "r²SCAN single point with density of states (9 atoms, 150 k-points, 1,200-point k-mesh for the density of states): 10 s on 16 vCPUs (AMD EPYC).", "r²SCAN+SOC single point with density of states (9 atoms, 150 k-points, 1,200-point k-mesh for the density of states): 41 s on 16 vCPUs (AMD EPYC).", "Together these used 31 vCPU-minutes."]}}